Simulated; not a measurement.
{"formula": "Ag3Zn2Al6", "space_group": "R-3m", "property": "electric field gradients and quadrupole couplings", "method": {"name": "r²SCAN", "program": "dft", "known_error": "In our tests on 74 crystals, 83 quadrupole couplings of various elements lay typically 10% from the measured ones, and within 25% four times in five, though small ones can be far off."}, "notes": ["The gradients are for atoms at rest. Vzz is the tensor's principal value of largest size. A coupling is the size of eQVzz/h, for the isotope's tabulated quadrupole moment Q (Stone, IAEA, INDC(NDS)-0833, 2021). A site's number counts its element's sites in the structure's order."], "caution": "Some of these results are doubtful; see the notes after them.", "structure": {"cell": {"a": 2.896, "c": 72.821}, "sites": [["Ag", "3a", 0, 0, 0], ["Ag", "6c", 0, 0, 0.2719], ["Zn", "6c", 0, 0, 0.455], ["Al", "6c", 0, 0, 0.0921], ["Al", "6c", 0, 0, 0.182], ["Al", "6c", 0, 0, 0.3641]], "relaxed_in": "r²SCAN", "starting_structure": "a calculated one from the Alexandria database"}, "values": {"sites": {"Ag1": {"Vzz_1e21_V_per_m2": -2.24, "asymmetry": 0.0}, "Ag2": {"Vzz_1e21_V_per_m2": -1.96, "asymmetry": 0.0}, "Zn": {"Vzz_1e21_V_per_m2": -3.36, "asymmetry": 0.0, "isotope": "67Zn", "quadrupole_coupling_size_MHz": 9.93, "highest_NQR_line_MHz": 2.98}, "Al1": {"Vzz_1e21_V_per_m2": -0.59, "asymmetry": 0.0, "Vzz_axis": "along c", "isotope": "27Al", "quadrupole_coupling_size_MHz": 2.08, "highest_NQR_line_MHz": 0.623}, "Al2": {"Vzz_1e21_V_per_m2": -0.64, "asymmetry": 0.0, "Vzz_axis": "along c", "isotope": "27Al", "quadrupole_coupling_size_MHz": 2.25, "highest_NQR_line_MHz": 0.676}, "Al3": {"Vzz_1e21_V_per_m2": -0.77, "asymmetry": 0.0, "Vzz_axis": "along c", "isotope": "27Al", "quadrupole_coupling_size_MHz": 2.72, "highest_NQR_line_MHz": 0.817}}}, "ground_state": {"method": "r²SCAN", "program": "dft", "energy_above_hull_meV_per_atom": 35, "magnetic_order": "none"}, "notes_on_the_results": {"notes": ["By Löwdin's projections, Al1's p orbital along the axis of Vzz holds 1.03 electrons, and the two across it 0.75 each on average; Al2's p orbital along the axis of Vzz holds 0.91 electrons, and the two across it 0.73 each on average; Al3's p orbital along the axis of Vzz holds 0.98 electrons, and the two across it 0.74 each on average. These counts move charge from anions to cations, so they compare only between sites with like neighbours, and to about 0.03 electron. In our tests such counts followed large changes of a gradient, but not always those of about 10%.", "At Ag1, Ag2 and Zn, a coarser mesh of k-points may change the gradient by up to a quarter, or by 0.04 × 10²¹ V/m² where it is small."]}, "run_times": {"this_property": ["r²SCAN single point with electric field gradients (11 atoms, 1,225 k-points): 12 s on 16 vCPUs (AMD EPYC).", "r²SCAN single point with electric field gradients (11 atoms, 625 k-points): 21 s on 4 vCPUs (AMD EPYC).", "r²SCAN single point (11 atoms, 625 k-points): 29 s on 4 vCPUs (AMD EPYC).", "Together these used 6.5 vCPU-minutes."]}}